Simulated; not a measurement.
{"formula": "SrNi2Sn", "space_group": "Pmma", "property": "Bader charges", "method": {"name": "r²SCAN, with Bader's analysis of the density", "program": "our DFT code", "known_error": "In our tests on over 100 crystals, our DFT code's and VASP's mean charges of an element differed by 0.01 e in the median, and by about 0.3 e at most, in perchlorates, where our DFT code's match a calculation with all the electrons."}, "notes": ["A Bader charge is not an oxidation state: in a salt it's usually smaller, and in an alloy it also counts how the atoms share the space.", "Our own script averages the atoms' charges, and gives any maximum of the density on a bond between two like atoms of a non-metal or metalloid to those atoms.", "Electrons between the atoms, as in an electride, count as an atom's unless the density has a maximum there.", "The values leave out spin–orbit coupling."], "caution": "The crystal's structure or ground state is in some doubt; see the notes after the results.", "structure": {"cell": {"a": 5.401, "b": 4.033, "c": 7.449}, "sites": [["Sr", "2e", 0.25, 0, 0.3029], ["Ni", "2b", 0, 0.5, 0], ["Ni", "2e", 0.25, 0, 0.9152], ["Sn", "2f", 0.25, 0.5, 0.704]], "relaxed_in": "r²SCAN", "starting_structure": "a calculated one from the Alexandria database"}, "values": {"mean_charges_e": {"Sr": 1.32, "Ni": -0.37, "Sn": -0.57}, "mean_basin_volumes_Å3": {"Sr": 19.2, "Ni": 15.2, "Sn": 31.6}}, "ground_state": {"method": "r²SCAN", "program": "our DFT code", "energy_above_hull_meV_per_atom": 119, "magnetic_order": "none"}, "notes_on_the_results": {"notes": ["The remaining notes are on the crystal's structure and ground state.", "Another structure of this formula, one built by analogy with a form of SrNi₂Ge, in space group P6_3/mmc, lies 43 meV per atom below the crystal."]}, "run_times": {"this_property": ["Our DFT code, r²SCAN single point with Bader charges (8 atoms, 540 k-points): 60 s on 4 vCPUs (Intel Xeon)."]}}